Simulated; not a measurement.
{"formula": "BAs", "space_group": "F-43m", "property": "relaxed structure and ground state", "method": {"name": "PBEsol", "program": "VASP 6.6.1", "in_general": "The crystal is relaxed with density functional theory in VASP, a plane-wave PAW code, using PBEsol, a GGA functional, with spin. DFT starts from a learned potential's guess (PET-MAD or PET-OMat) where that lies near the starting structure, and from the starting structure too where the guess goes far. A few collinear magnetic orders are tried wherever a moment survives, and the relaxation keeps the starting symmetry unless such an order lowers it. All this is at 0 K, for perfectly ordered crystals, without zero-point energy, spin–orbit coupling, a Hubbard U or long-range dispersion forces. VASP gives the energies, forces and stresses, and our own optimiser moves the atoms and the cell, with the stress corrected for the finite cutoff."}, "structure": {"cell": {"a": 4.767}, "sites": [["B", "4a", 0, 0, 0], ["As", "4c", 0.25, 0.25, 0.25]], "relaxed_in": "PBEsol", "starting_structure": "a measured one from the Crystallography Open Database", "before_relaxation": {"space_group": "F-43m", "cell": {"a": 4.777}, "sites": [["B", "4a", 0, 0, 0], ["As", "4c", 0.25, 0.25, 0.25]]}}, "values": {"volume_Å3_per_atom": 13.54, "density_g_per_cm3": 5.26, "formation_energy_eV_per_atom": -0.042, "band_gap_eV": 1.08, "least_direct_gap_eV": 3.25, "magnetic_order": "none"}, "measured": ["Measured at an unlisted temperature: a = 4.777 Å (Wyckoff, Crystal Structures, volume 1, 1963; COD 9008833). The relaxed volume is 0.6% smaller."], "notes_on_the_results": {"notes": ["Relaxed BAs: space group F-43m, 2 atoms in the primitive cell, 13.54 Å³ per atom, 5.26 g/cm³", "Neighbours: B has 4 As at 2.06 Å. As has 4 B at 2.06 Å.", "Formation energy: −0.042 eV per atom, from α-rhombohedral B (space group R-3m) and grey As (space group R-3m).", "Magnetism: no moments survive from a start with parallel spins.", "Band gap (PBEsol): 1.08 eV, indirect, from Γ to a point near k = (0.78, 0, 0). The least direct gap is 3.25 eV, at Γ. Here k is in the reciprocal axes of the conventional cell."]}, "run_times": {"this_calculation": ["VASP, PBEsol single point, 2 runs (2 atoms): 5 s (9×9×9 k-mesh) and 8 s (6×6×6 k-mesh, spin-polarised, light settings) on 16 vCPUs (AMD EPYC).", "The learned potential PET-OMat, finite-difference Hessian to precondition DFT's relaxation (2 atoms): 7 s on 4 vCPUs (AMD EPYC).", "VASP, PBEsol relaxation (2 atoms, 6×6×6 k-mesh, 3 steps): 12 s on 16 vCPUs (AMD EPYC).", "VASP, PBEsol single point with band energies (2 atoms, 7×7×7 k-mesh, bands at 81 k-points): 9 s on 16 vCPUs (AMD EPYC).", "Together these used 9.5 vCPU-minutes."]}}